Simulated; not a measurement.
{"formula": "CsB3O5", "space_group": "P2_12_12_1", "property": "relaxed structure and ground state", "method": {"name": "PBE0", "program": "dft", "in_general": "The crystal is relaxed with density functional theory in a plane-wave PAW code, using PBE0, a hybrid functional with a quarter of exact exchange, with spin. DFT starts from a learned potential's guess (PET-MAD or PET-OMat) where that lies near the starting structure, and from the starting structure too where the guess goes far. A few collinear magnetic orders are tried wherever a moment survives, and the relaxation keeps the starting symmetry unless such an order lowers it. All this is at 0 K, for perfectly ordered crystals, without zero-point energy, spin–orbit coupling, a Hubbard U or long-range dispersion forces. Here r²SCAN relaxes each crystal first and searches its magnetic orders. PBE0 then relaxes it again on a coarser k-mesh, and its energy is corrected to the usual mesh by the change that r²SCAN shows between the two. In HSE06, where we tested it, that leaves an error of about 2 meV per atom in an insulator, and up to 20 in a metal. Where both functionals give a crystal no moments and a gap of over 0.15 eV, and r²SCAN shows that the coarser mesh displaces its structure, that is corrected in the same way."}, "values": {"volume_Å3_per_atom": 14.02, "density_g_per_cm3": 3.23, "formation_energy_eV_per_atom": -2.519, "band_gap_eV": 7.79, "least_direct_gap_eV": 7.85, "magnetic_order": "none"}, "structure": {"cell": {"a": 5.999, "b": 8.471, "c": 9.935}, "sites": [["Cs", "4a", 0.0047, 0.2354, 0.1369], ["B", "4a", 0.0298, 0.9284, 0.8031], ["B", "4a", 0.0603, 0.1491, 0.6418], ["B", "4a", 0.2435, 0.6274, 0.0336], ["O", "4a", 0.0547, 0.7723, 0.7805], ["O", "4a", 0.1005, 0.5635, 0.9436], ["O", "4a", 0.1275, 0.482, 0.6048], ["O", "4a", 0.1588, 0.033, 0.7337], ["O", "4a", 0.2408, 0.2167, 0.561]], "relaxed_in": "PBE0", "starting_structure": "a measured one from the Crystallography Open Database", "before_relaxation": {"space_group": "P2_12_12_1", "cell": {"a": 6.213, "b": 8.521, "c": 9.17}, "sites": [["Cs", "4a", 0.0196, 0.2412, 0.1293], ["B", "4a", 0.0288, 0.9247, 0.8051], ["B", "4a", 0.0755, 0.149, 0.6477], ["B", "4a", 0.2342, 0.629, 0.0306], ["O", "4a", 0.0376, 0.772, 0.7672], ["O", "4a", 0.0857, 0.5656, 0.9435], ["O", "4a", 0.127, 0.4786, 0.5974], ["O", "4a", 0.1679, 0.0306, 0.7449], ["O", "4a", 0.248, 0.2147, 0.5589]]}}, "measured": ["Measured at an unlisted temperature: a = 6.213 Å, b = 8.521 Å and c = 9.170 Å (Krogh-Moe, Acta Crystallographica B, 1974; COD 2105428). The relaxed volume is 4.0% larger. In the measured cell, the relaxed fractional coordinates put every atom within 0.17 Å of its measured place."], "notes_on_the_results": {"notes": ["Relaxed CsB₃O₅: space group P2_12_12_1, 36 atoms in the primitive cell, 14.02 Å³ per atom, 3.23 g/cm³", "Neighbours: Cs has 10 O at 3.00 to 3.89 Å [3 more O at 4.17 to 4.22 Å]. B1 and B3 have 3 O at 1.35 to 1.40 Å. B2 has 4 O (1 at 1.46 and 3 at 1.47 Å). O1 has 2 B at 1.35 and 1.47 Å (124° apart) and 1 Cs at 3.00 Å. O2 has 2 B at 1.35 and 1.47 Å (127° apart) and 2 Cs at 3.43 and 3.60 Å. O3 has 2 B at 1.39 and 1.40 Å (119° apart) and 3 Cs (1 at 3.27, 1 at 3.32 and 1 at 3.89 Å). O4 has 2 B at 1.36 and 1.47 Å (121° apart) and 2 Cs at 3.13 and 3.19 Å. O5 has 2 B at 1.35 and 1.46 Å (123° apart) and 1 Cs at 3.42 Å. The shortest Cs–B distance is 3.53 Å.", "Formation energy: −2.519 eV per atom, from bcc Cs (space group Im-3m), α-rhombohedral B (space group R-3m) and O₂ molecules.", "Magnetism: no moments.", "r²SCAN had relaxed the crystal to 13.67 Å³ per atom.", "Band gap (PBE0): 7.79 eV, indirect, from a point near k = (0, 0.33, 0) to Γ. At their nearest, the two edges' k-points lie 0.25 Å⁻¹ apart. The least direct gap is 7.85 eV, at Γ. On this structure r²SCAN's gap is 5.96 eV, and its least direct gap is 6.02 eV. Here k is in the reciprocal axes of the conventional cell."]}, "run_times": {"this_calculation": ["The learned potential PET-MAD, first guess at the structure, which DFT may not use (36 atoms): 16 s on 4 vCPUs (Intel Xeon).", "r²SCAN single point, 3 runs (36 atoms): from 15 s (24 k-points, spin-polarised) to 18 s (72 k-points) on 16 vCPUs (AMD EPYC), summing to 49 s.", "r²SCAN single point (36 atoms, 8 k-points): 15 s on 4 vCPUs (AMD EPYC).", "r²SCAN relaxation (36 atoms, 24 k-points, 9 steps): 35 s on 16 vCPUs (Intel Xeon).", "PBE0 relaxation (36 atoms, 8 k-points, 7 steps): 2.1 min on 16 vCPUs (Intel Xeon).", "r²SCAN single point with band energies, 2 runs (36 atoms, 24 k-points): 11 s (bands at 11 k-points) and 17 s (bands at 58 k-points) on 16 vCPUs (AMD EPYC).", "PBE0 single point (36 atoms, 18 k-points): 29 s on 16 vCPUs (AMD EPYC).", "Together these used 73 vCPU-minutes."]}}